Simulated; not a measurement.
{"formula": "BaRhSn", "space_group": "C2/m", "property": "plasma frequency and Fermi velocity", "method": {"name": "r²SCAN", "program": "The DFT code and BoltzTraP2 26.3.1", "known_error": "In our tests on 28 metals, its plasma frequencies missed the measured ones by 13% in the median and were mostly too high, most of all in the magnets Fe and FeSn, at 1.7 and 2.6 times the measured."}, "notes": ["BoltzTraP2 interpolated the bands from 7949 irreducible k-points. The sums over the Fermi surface are at 300 K, without spin–orbit coupling. The plasma frequency is Drude's, unscreened. All electrons are taken to have one mean free path λ, which isn't calculated. Correlations that make electrons heavier are left out."], "structure": {"cell": {"a": 12.387, "b": 4.744, "c": 5.923, "beta": 100.33}, "sites": [["Ba", "4i", 0.1212, 0, 0.3295], ["Rh", "4i", 0.1989, 0, 0.8843], ["Sn", "4i", 0.3951, 0, 0.1531]], "relaxed_in": "r²SCAN", "starting_structure": "a calculated one from the Open Quantum Materials Database"}, "values": {"plasma_frequency_eV": 2.31, "rms_fermi_velocity_1e5_m_per_s": 3.76, "resistivity_times_mean_free_path_1e-16_ohm_m2": 38.5, "lowest_plasma_frequency_eV": 1.37, "highest_plasma_frequency_eV": 3.36, "resistivity_times_mean_free_path_along_best_axis_1e-16_ohm_m2": 20.4, "resistivity_times_mean_free_path_along_worst_axis_1e-16_ohm_m2": 77.3}, "ground_state": {"method": "r²SCAN", "program": "dft", "energy_above_hull_meV_per_atom": 0, "magnetic_order": "none"}, "notes_on_the_results": {"notes": ["The plasma frequency is 3.36 eV along b, 1.70 at 19° from a and 1.37 at 19° from the normal to the ab plane, with a root mean square of 2.31. On their own k-mesh, these sums have 0.41 states per eV and atom at the Fermi level.", "The resistivity times λ is 20.4 × 10⁻¹⁶ Ω m² along b, 62.9 at 15° from [10−1] and 77.3 at 25° from [101], with a harmonic mean of 38.5."]}, "run_times": {"this_property": ["r²SCAN single point with band energies, 13 runs (6 atoms, 288 k-points): from 11 s (bands at 137 k-points) to 42 s (bands at 1,987 k-points) on 16 vCPUs (AMD EPYC), summing to 5.0 min.", "BoltzTraP2, band interpolation and Boltzmann transport, 4 runs (6 atoms): from 2 s (3 bands, 137 irreducible k-points) to 29 s (4 bands, 2,527 irreducible k-points) on 4 vCPUs (AMD EPYC), summing to 39 s.", "BoltzTraP2, band interpolation and Boltzmann transport (6 atoms, 4 bands, 7,949 irreducible k-points): 2.5 min on 32 vCPUs (Intel Xeon).", "Together these used 2.7 vCPU-hours."]}}